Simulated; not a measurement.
{"formula": "SbSeF", "space_group": "P3m1", "property": "point defect", "of": {"defect": "F vacancy"}, "method": {"name": "DD-RSH-CAM supercell at one k-point, with the atoms held where r²SCAN+rVV10 left them after a search in PBEsol, and corrected for its size", "program": "VASP 6.6.1, with our DFT code for the band gap and the permittivities, and pydefect 0.10.1 for the correction", "known_error": "Seven anion vacancies' levels were 0.2 eV from measured ones on average."}, "notes": ["Charges from +1 to −1 were calculated, in a supercell of 54 atoms whose images lie 11.6 Å apart. There, at one mean-value k-point, away from Γ, VASP relaxed seven defect structures with PBEsol, and then, with r²SCAN+rVV10, the best at each charge that the defect held. A relaxation stops, often at its first step in the second functional, once it is predicted to gain under 4 meV more in the first or 8 meV in the second, and that gain is counted. One that runs out of steps may have up to 50 meV left. The size correction (after Kumagai and Oba) uses a static permittivity taken as 9 to over 200 by axis. In our DFT code's perturbation theory with r²SCAN a polar vibration is imaginary, at 31i cm⁻¹, so the crystal has no static permittivity of its own, and that vibration is taken as real and very soft.", "A shallow level's depth isn't the hybrid's own, since the model takes its mass and permittivity from the study in r²SCAN. In our tests on seven alkali halides, DD-RSH-CAM's gap was within 0.45 eV of the measured one in five, and 0.8 and 1.3 eV too wide in the two fluorides. So this gap may be too wide, and levels may lie nearer one edge or both than is given.", "The remaining notes are on the crystal's structure and ground state.", "With spin–orbit coupling a gap in r²SCAN+rVV10 is usually too narrow, so it needn't be nearer the real one than the gap without."], "caution": "Some of these results are doubtful; see the notes after them.", "structure": {"cell": {"a": 3.95, "c": 4.698}, "sites": [["Sb", "1a", 0, 0, 0], ["Se", "1b", "1/3", "2/3", 0.3323], ["F", "1c", "2/3", "1/3", 0.8361]], "relaxed_in": "r²SCAN+rVV10", "starting_structure": "a calculated one from the Alexandria database"}, "values": {"host_band_gap_eV": 1.32, "stable_charges": [1, 0], "transition_levels": [{"charges": "+1/0", "above_valence_band_eV": 1.32, "below_conduction_band_eV": 0.0, "kind": "shallow donor"}]}, "ground_state": {"method": "r²SCAN+rVV10", "program": "our DFT code", "energy_above_hull_meV_per_atom": 105, "magnetic_order": "none"}, "notes_on_the_results": {"notes": ["The perfect crystal gains by a distortion that a defect or a carrier set off in another calculation, so it is probably unstable at 0 K, and these numbers are for the undistorted form.", "VASP then ran DD-RSH-CAM on three of the defect's structures and on the perfect cell, with the atoms held. Those are the states that were stable in r²SCAN or might become so, and the hybrid hasn't tested any other charge. The valence-band top is the perfect cell's highest level, moved by r²SCAN's step from its k-point to the true top, and the gap of 1.3 eV is DD-RSH-CAM's by our DFT code. These values leave out spin–orbit coupling, which narrows the ground state's gap by 0.11 eV. DD-RSH-CAM's share of exact exchange falls from 100% at short range to 12% at long range, which is the inverse of the crystal's electronic permittivity, and is half way between at 0.4 Å.", "As the Fermi level rises through the gap, the defect's charge goes from +1 to 0. (+1/0) is shallow: no deeper state of its electron was found, and a hydrogen-like model with a calculated band mass of 0.23 free-electron masses binds it by under 0.01 eV. No negative state was found to be stable in the gap (though the crossing (+1/−1) lies only 0.18 eV inside the conduction band).", "Counting from the valence-band top, the study from r²SCAN+rVV10's energies, in HSE06's gap of 1.2 eV, has (+1/0) shallow, under 0.01 eV from the conduction-band bottom by a hydrogen-like model.", "At a charge of +1, its 3 nearest Sb (at first 2.41 Å away) move by up to 0.2 Å outwards.", "At a charge of −1, DD-RSH-CAM leaves a force of 0.8 eV/Å, net of any in the perfect cell, on an atom of a localised state that misses being stable by 0.36 eV, so that state might gain up to some tenths of an eV by relaxing.", "The remaining notes are on the crystal's structure and ground state.", "At its size, the gap in r²SCAN+rVV10 is typically 20 to 40% too narrow, by our tests, and can be under half the real one."]}, "run_times": {"this_property": ["Our DFT code, r²SCAN DFPT permittivity and Born charges with their ground state (3 atoms, 448 k-points, 1,210-point k-mesh for the density and further k-points of its own for the field's response): 37 s on 4 vCPUs (AMD EPYC).", "Our DFT code, RPA@r²SCAN dielectric matrix at one q-point with its ground state (3 atoms, 9 k-points, 570 empty bands, 150 eV screening cutoff): 6 s on 4 vCPUs (AMD EPYC).", "Our DFT code, DD-RSH-CAM single point (3 atoms, 288 k-points): 20 s on 16 vCPUs (Intel Xeon).", "Our DFT code, DD-RSH-CAM's screened stand-in single point with band energies (3 atoms, 288 k-points, bands at 2 k-points): 52 s on 16 vCPUs (Intel Xeon).", "Our DFT code, r²SCAN single point, 2 runs (3 atoms): 4 s (144 k-points) and 6 s (800 k-points) on 4 vCPUs (AMD EPYC).", "Our DFT code, r²SCAN single point with band energies, 4 runs (3 atoms): from 5 s (448 k-points, bands at 3 k-points) to 11 s (288 k-points, bands at 4 k-points) on 4 vCPUs, summing to 31 s.", "Our DFT code, HSE06 single point with band energies (3 atoms, 288 k-points, bands at 1 k-point): 64 s on 16 vCPUs (Intel Xeon).", "Our DFT code, r²SCAN DFPT Γ-point phonons, permittivity and Born charges with their ground state (3 atoms, 448 k-points, 1,210-point k-mesh for the density and further k-points of its own for the field's response): 81 s on 4 vCPUs (Intel Xeon).", "Our DFT code, r²SCAN DFPT Γ-point phonons with their ground state (3 atoms, 1,764 k-points): 12 s on 16 vCPUs (AMD EPYC).", "pydefect, finite-size charge corrections, 16 runs: 2 to 4 s each on 4 vCPUs (AMD EPYC), summing to 51 s.", "Its runs, timed or not, include those on the perfect crystal, and the semilocal search for the defect's structures."]}}